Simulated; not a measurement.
{"formula": "K4NpPu3O8", "space_group": "R-3m", "property": "effective masses", "method": {"name": "r²SCAN without spin–orbit coupling or phonons, as the bare bands' conductivity masses, averaged over each edge's carriers at 300 K", "program": "The DFT code and BoltzTraP2 26.3.1"}, "notes": ["A carrier's mass is the harmonic mean over directions.", "The distance to the next band is the least at one k-point, among the states within 0.1 eV of the edge.", "The moments are held in their order, which a real crystal may have lost at 300 K. Another order, even of nearly the same energy, can halve or double a heavy mass.", "Values are capped at 50 mₑ. A heavier mass is only rough, and the interpolation's noise can make it far too light.", "The calculated cell is nearly 8 copies of a smaller one. That folds the bands, so the next band can be the same one, brought from another wavevector.", "In reality an actinide's 5f bands are much changed by spin–orbit coupling and by correlation, which are left out, so the figures for any edge that is made of them are only a rough guide.", "The remaining notes are on the crystal's structure and ground state.", "A partly filled 5f shell has several states in r²SCAN, and a calculation can end in one that is up to 0.1 eV per atom above the lowest, with another gap and another ranking of the magnetic orders.", "The ground state's moments on neptunium and plutonium are the spins alone, without the orbital moments that spin–orbit coupling brings. The real moments on neptunium and plutonium, and their order, may be quite different, or they may vanish.", "r²SCAN puts the filled 5f levels of neptunium and plutonium too high and the empty ones too low, so the real gap may be much wider than r²SCAN's, as it was by 1.5 to 2 eV in our tests of three dioxides.", "r²SCAN can choose the wrong magnetic order, or give one to a crystal that really has none."], "caution": "Some of these results are doubtful; see the notes after them.", "structure": {"cell": {"a": 7.189, "c": 18.634}, "sites": [["K", "3a", 0, 0, 0], ["K", "9e", 0.5, 0, 0], ["Np", "3b", 0, 0, 0.5], ["Pu", "9d", 0.5, 0, 0.5], ["O", "6c", 0, 0, 0.2308], ["O", "18h", 0.1675, 0.8325, 0.5635]], "relaxed_in": "r²SCAN", "starting_structure": "a calculated one from the Alexandria database"}, "values": {"electron_mass_mₑ": 15, "electron_masses_by_direction_mₑ": {"in the ab plane": 9.9, "along c": "over 50"}, "electron_density_of_states_mass_mₑ": 21, "effective_density_of_conduction_states_at_300_K_per_cm3": 2.4e+21, "distance_to_the_next_conduction_band_of_its_spin_eV": 0.0, "hole_mass_mₑ": 23, "hole_masses_by_direction_mₑ": {"in the ab plane": 15, "along c": "over 50"}, "hole_density_of_states_mass_mₑ": 24, "effective_density_of_valence_states_at_300_K_per_cm3": 2.9e+21, "distance_to_the_next_valence_band_of_its_spin_eV": 0.0}, "ground_state": {"method": "r²SCAN", "program": "dft", "energy_above_hull_meV_per_atom": 25, "magnetic_order": "antiferromagnetic"}, "notes_on_the_results": {"notes": ["Electrons: 9.92 mₑ in the ab plane and 550 along c, with a harmonic mean of 14.7. Their density-of-states mass, with all bands and valleys, is 21.2 mₑ. Two bands of one spin meet at the edge, to within 5 meV.", "Holes: 15.1 mₑ in the ab plane and 7000 along c, with a harmonic mean of 22.7. Their density-of-states mass, with all bands and valleys, is 23.9 mₑ. Two bands of one spin meet at the edge, to within 5 meV.", "The gap of these bands, 0.85 eV, is well under HSE06's, 1.95, so their edges may be other states than the real ones, or have other shapes.", "The remaining notes are on the crystal's structure and ground state.", "Against the structure on which the magnetic orders were first compared, the lowest one's relaxation shifts atoms by up to 0.07 Å."], "on_the_method": {"known_error": "We have no test on magnets or on bands as narrow as its electrons' and holes', whose masses depend strongly on the functional, and whose real carriers often hop as small polarons."}}, "run_times": {"this_property": ["r²SCAN single point with band energies, 8 runs (32 atoms, 100 k-points, spin-polarised): from 56 s (bands at 16 k-points) to 10 min (bands at 320 k-points) on 16 vCPUs (Intel Xeon), summing to 29 min.", "BoltzTraP2, band interpolation and Boltzmann transport (32 atoms, 42 bands, 156 irreducible k-points): 10 s on 4 vCPUs (AMD EPYC).", "Together these used 7.8 vCPU-hours."]}}